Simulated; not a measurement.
{"formula": "Zn2In2S5", "space_group": "R3m", "property": "relaxed structure and ground state", "method": {"name": "r²SCAN+D3", "program": "dft", "in_general": "The crystal is relaxed with density functional theory in a plane-wave PAW code, using r²SCAN+D3, with spin. That is r²SCAN, a meta-GGA functional, with the D3(BJ) correction for dispersion forces. DFT starts from a learned potential's guess (PET-MAD or PET-OMat) where that lies near the starting structure, and from the starting structure too where the guess goes far. A few collinear magnetic orders are tried wherever a moment survives, and the relaxation keeps the starting symmetry unless such an order lowers it. All this is at 0 K, for perfectly ordered crystals, without zero-point energy, spin–orbit coupling or a Hubbard U. D3 adds an attraction between pairs of atoms, whose strength goes by their elements and their numbers of neighbours. It is used with Becke–Johnson damping and without its three-body term. D4 has one, but its pair terms differ too, since they depend on charges and have other fitted numbers. In the binding between layers, chains or molecules, that difference outweighed the triples in about half of 38 crystals that we compared. For some elements the pairs' strength can change abruptly with the number of neighbours, which put steps of up to 75 meV per atom in the energies of their measured crystals as we scaled the cells. Such steps turned up with Cr, Mn, Fe, Co, Ni, Ge, Mo, Tc, Ru, Pd, In, Sn, W, Re, Tl and Pb, though seldom with some of them."}, "notes": ["The dispersion term of r²SCAN+D3 can change abruptly with an atom's number of neighbours. As we scaled measured crystals' cells, this put steps of up to 5 meV per atom in the energies of some with In. We didn't check this crystal or its elements' references for such a step. One could make its cell and energy wrong."], "values": {"volume_Å3_per_atom": 21.74, "density_g_per_cm3": 4.42, "formation_energy_eV_per_atom": -0.786, "band_gap_eV": 0.39, "least_direct_gap_eV": 0.39, "magnetic_order": "none"}, "structure": {"cell": {"a": 3.862, "c": 45.434}, "sites": [["Zn", "3a", 0, 0, 0], ["Zn", "3a", 0, 0, 0.1691], ["In", "3a", 0, 0, 0.407], ["In", "3a", 0, 0, 0.585], ["S", "3a", 0, 0, 0.096], ["S", "3a", 0, 0, 0.2233], ["S", "3a", 0, 0, 0.3522], ["S", "3a", 0, 0, 0.4887], ["S", "3a", 0, 0, 0.951]], "relaxed_in": "r²SCAN+D3", "starting_structure": "a calculated one from the Materials Project", "before_relaxation": {"space_group": "R3m", "cell": {"a": 3.922, "c": 46.897}, "sites": [["Zn", "3a", 0, 0, 0], ["Zn", "3a", 0, 0, 0.1711], ["In", "3a", 0, 0, 0.4051], ["In", "3a", 0, 0, 0.5868], ["S", "3a", 0, 0, 0.094], ["S", "3a", 0, 0, 0.2259], ["S", "3a", 0, 0, 0.3517], ["S", "3a", 0, 0, 0.4911], ["S", "3a", 0, 0, 0.9521]]}}, "notes_on_the_results": {"notes": ["Relaxed Zn₂In₂S₅: space group R3m, 9 atoms in the primitive cell, 21.74 Å³ per atom, 4.42 g/cm³", "Neighbours: Zn1 and Zn2 have 4 S at 2.22 to 2.46 Å [ZnS₄ tetrahedron, angles 106 to 113°]. In1 has 4 S (3 at 2.45 and 1 at 2.49 Å) [InS₄ tetrahedron, angles 104 to 115°]. In2 has 6 S (3 at 2.58 and 3 at 2.68 Å) [InS₆ octahedron, angles 85 to 97°]. S1 has 3 In at 2.45 Å. S2 and S5 have 1 Zn at 2.22 to 2.46 Å and 3 In at 2.58 to 2.68 Å. S3 has 3 Zn at 2.39 Å and 1 In at 2.49 Å. S4 has 3 Zn at 2.32 Å. The shortest Zn–Zn distance is 3.86 Å and In–In 3.86 Å.", "The strongest bonds, judged by their lengths, form layers, and the shortest contact between those is Zn–S at 3.32 Å.", "Formation energy: −0.786 eV per atom, from hcp Zn (space group P6_3/mmc), fcc In (space group Fm-3m, not its usual form) and orthorhombic S₈ (space group Fddd).", "Magnetism: no moments survive from a start with parallel spins.", "Band gap (r²SCAN+D3): 0.39 eV, direct, at Γ. The valence bands are as high at the zone-boundary point k = (0, 0, 1.5), to within 0.01 eV. Here k is in the reciprocal axes of the conventional cell."]}, "run_times": {"this_calculation": ["r²SCAN+D3 single point, 4 runs (9 atoms): from 5 s (100 k-points, spin-polarised, light settings) to 7 s (200 k-points) on 4 vCPUs (AMD EPYC), summing to 24 s.", "r²SCAN+D3 relaxation (9 atoms, 121 k-points, 9 steps): 16 s on 4 vCPUs (AMD EPYC).", "r²SCAN+D3 relaxation (9 atoms, 200 k-points, 2 steps): 6 s on 16 vCPUs (Intel Xeon).", "r²SCAN+D3 single point with band energies, 2 runs (9 atoms, 128 k-points): 7 s (bands at 13 k-points) and 14 s (bands at 88 k-points) on 4 vCPUs (AMD EPYC).", "s-dftd3, D3 dispersion energies at several volumes (9 atoms): 1 s on 4 vCPUs (AMD EPYC).", "Together these used 5.7 vCPU-minutes."]}}